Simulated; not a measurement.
{"formula": "BaCaZn10", "space_group": "Pmmm", "property": "Bader charges", "method": {"name": "r²SCAN, with Bader's analysis of the density", "program": "our DFT code", "known_error": "In our tests on over 100 crystals, our DFT code's and VASP's mean charges of an element differed by 0.01 e in the median, and by about 0.3 e at most, in perchlorates, where our DFT code's match a calculation with all the electrons."}, "notes": ["Sites are numbered by element in the order of the structure's list, and are given only where an element's atoms differ by 0.05 e or more.", "A Bader charge is not an oxidation state: in a salt it's usually smaller, and in an alloy it also counts how the atoms share the space.", "Our own script averages the atoms' charges, and gives any maximum of the density on a bond between two like atoms of a non-metal or metalloid to those atoms.", "Electrons between the atoms, as in an electride, count as an atom's unless the density has a maximum there."], "values": {"mean_charges_e": {"Ba": 1.11, "Ca": 1.37, "Zn": -0.25}, "charges_of_unlike_sites_e": {"Zn1": -0.26, "Zn2": -0.29, "Zn3": -0.2, "Zn4": -0.2, "Zn5": -0.29}, "mean_basin_volumes_Å3": {"Ba": 25.6, "Ca": 14.4, "Zn": 18.0}}, "structure": {"cell": {"a": 4.204, "b": 5.49, "c": 9.55}, "sites": [["Ba", "1a", 0, 0, 0], ["Ca", "1g", 0, 0.5, 0.5], ["Zn", "1d", 0.5, 0, 0.5], ["Zn", "1f", 0.5, 0.5, 0], ["Zn", "2q", 0, 0, 0.3439], ["Zn", "2r", 0, 0.5, 0.1814], ["Zn", "4v", 0.5, 0.2588, 0.2634]], "relaxed_in": "r²SCAN", "starting_structure": "a calculated one from the Alexandria database"}, "ground_state": {"method": "r²SCAN", "program": "our DFT code", "energy_above_hull_meV_per_atom": 47, "magnetic_order": "none"}, "run_times": {"this_property": ["Our DFT code, r²SCAN single point with Bader charges (12 atoms, 392 k-points): 48 s on 4 vCPUs (AMD EPYC)."]}}